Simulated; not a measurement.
{"formula": "Y2O3", "space_group": "R-3c", "property": "electronic permittivity and Born charges", "method": {"name": "HSE06 perturbation theory, with the ions held, on the structure from r²SCAN", "program": "dft", "known_error": "In our tests of HSE06 on 19 crystals without moments, the electronic permittivity was typically 2% from the measured one, and at worst 35% too low."}, "notes": ["The indices and the reflectance, at normal incidence, hold well below the gap and above the vibrations, and the polarisability is by Clausius and Mossotti's relation. A single permittivity is a mean over directions, and the single index and the reflectance follow from the mean electronic permittivity. The principal indices are listed lowest first, and the birefringence is their spread.", "Tensors have x along a and y in the plane of a and b, and a Born tensor is that of the atom at its site's listed position, with a row for each direction of the field.", "The structure's stability wasn't tested in HSE06.", "The remaining notes are on the crystal's structure and ground state.", "The gap in r²SCAN is typically 20 to 30% too narrow, by our tests."], "caution": "The crystal's structure or ground state is in some doubt; see the notes after the results.", "structure": {"cell": {"a": 5.784, "c": 15.079}, "sites": [["Y", "12c", 0, 0, 0.1417], ["O", "18e", 0.2926, 0, 0.25]], "relaxed_in": "r²SCAN", "starting_structure": "a calculated one from the Open Quantum Materials Database"}, "values": {"electronic_permittivity": 3.66, "refractive_index": 1.91, "principal_refractive_indices": [1.882, 1.928, 1.928], "birefringence": 0.046, "reflectance_below_the_gap": 0.098, "electronic_polarisability_Å3_per_formula_unit": 8.17, "electronic_permittivity_tensor": [[3.72, 0, 0], [0, 3.72, 0], [0, 0, 3.54]], "born_charges_e": [{"site": "Y", "mean": 3.72, "tensor": [[3.83, 0.05, 0], [-0.05, 3.83, 0], [0, 0, 3.5]]}, {"site": "O", "mean": -2.48, "tensor": [[-2.71, 0, 0], [0, -2.4, 0.54], [0, 0.62, -2.33]]}]}, "measured": ["Measured on Y2O3 (Ia-3): electronic permittivity 3.7 (from n squared).", "Measured on Y2O3 (Ia-3): electronic permittivity 3.64.", "Measured on Y2O3 (Ia-3): refractive index 1.87 (at 5000 nm).", "Measured on Y2O3 (Ia-3): refractive index 1.9 (at 1000 nm).", "Measured on Y2O3 (Ia-3): refractive index 1.92 (mean index)."], "ground_state": {"method": "r²SCAN", "program": "dft", "energy_above_hull_meV_per_atom": 50, "magnetic_order": "none"}, "notes_on_the_results": {"notes": ["The remaining notes are on the crystal's structure and ground state.", "The crystal lies 50 meV per atom above another structure of this formula, a measured one (COD 1513300) in space group Ia-3."]}, "run_times": {"this_property": ["HSE06 single point (10 atoms, 16 k-points): 6 s on 16 vCPUs (Intel Xeon).", "HSE06 DFPT permittivity and Born charges with their ground state (10 atoms, 16 k-points, 32-point k-mesh for the field's response in a reduced basis, 384-point k-mesh for the sum of the electric susceptibility, 2×2×2 k-mesh for the exact exchange in that response): 9.3 min on 16 vCPUs (Intel Xeon).", "Together these used 2.5 vCPU-hours."]}}